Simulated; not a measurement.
{"formula": "Eu(NO3)3", "space_group": "P2_1/c", "property": "band gap", "method": {"name": "HSE06, without phonons or spin–orbit coupling", "program": "dft", "known_error": "We have no test on trivalent europium, whose empty 4f level may set the gap, and in our tests on three chalcogenides of divalent europium, whose gaps start from 4f levels, HSE06 was 1 to 1.5 eV narrower than the measured gap."}, "notes": ["The least direct gap is taken within one spin.", "HSE06's band edges were sought on its k-mesh, at points where the ground state's bands lie at or near their edges, and where its own levels pointed to a narrower gap. So a place that symmetry doesn't fix is usually taken from those bands, and is only rough.", "HSE06 with spin–orbit coupling isn't set up here for magnets.", "Spin–orbit coupling, which is left out, splits a partly filled f shell, and may change this gap markedly.", "Coordinates of k are in the reciprocal axes of the conventional cell.", "The remaining notes are on the crystal's structure and ground state.", "r²SCAN puts Eu's filled 4f levels too high, which narrows the gap of a compound of divalent Eu or closes it, and its volume can be 5% too small. It also binds trivalent Eu too weakly, by about 0.6 eV for each Eu atom beyond its usual error, in our test against measurement.", "r²SCAN+rVV10 can choose the wrong magnetic order, or give one to a crystal that really has none."], "caution": "The crystal's structure or ground state is in some doubt; see the notes after the results.", "structure": {"cell": {"a": 10.928, "b": 6.226, "c": 9.785, "beta": 93.58}, "sites": [["Eu", "4e", 0.2403, 0.179, 0.2119], ["N", "4e", 0.0054, 0.1171, 0.6668], ["N", "4e", 0.2915, 0.7267, 0.1933], ["N", "4e", 0.3835, 0.2121, 0.9687], ["O", "4e", 0.0438, 0.2463, 0.581], ["O", "4e", 0.0767, 0.0712, 0.7694], ["O", "4e", 0.098, 0.5385, 0.8485], ["O", "4e", 0.2207, 0.6841, 0.6044], ["O", "4e", 0.2652, 0.2244, 0.9589], ["O", "4e", 0.3179, 0.5332, 0.1837], ["O", "4e", 0.3368, 0.6636, 0.7908], ["O", "4e", 0.4328, 0.1536, 0.0794], ["O", "4e", 0.439, 0.2392, 0.3676]], "relaxed_in": "r²SCAN+rVV10", "starting_structure": "a calculated one from the Materials Project"}, "values": {"band_gap_eV": 2.82, "gap_type": "indirect, but nearly direct", "valence_top_at": "zone-boundary point k = (0, 0, 0.5)", "conduction_bottom_at": "near k = (0.29, 0.37, −0.01)", "least_direct_gap_eV": 2.84, "least_direct_gap_at": "Γ", "band_gap_with_spin_orbit_eV": null}, "ground_state": {"method": "r²SCAN+rVV10", "program": "dft", "energy_above_hull_meV_per_atom": 0, "band_gap_eV": 0.32, "magnetic_order": "ferromagnetic", "kind_of_order_is_decided_in_this_method": false}, "notes_on_the_results": {"notes": ["Both edges belong to the majority spin.", "The remaining notes are on the crystal's structure and ground state.", "Its Eu has a moment of about 6 μB, which marks it as trivalent, or nearly so. The real trivalent ion has no moment in its ground state, since its orbital moment, which is left out here, cancels its spin. r²SCAN+rVV10 also puts its one empty majority-spin 4f level at or just above the Fermi level, which closes any real gap or makes it far too narrow.", "The magnetic order is undecided, since the lowest states are too close to rank with confidence."]}, "run_times": {"this_property": ["HSE06 single point with band energies (52 atoms, 18 k-points, bands at 8 k-points, spin-polarised): 2.1 min on 32 vCPUs (AMD EPYC)."]}}